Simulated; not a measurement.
{"film": "amorphous Ga–Zn oxide (Ga:Zn = 5:1)", "defect": "one added H", "method": "Plane-wave PAW DFT in VASP 6.6.1, with the potentials In_d, Ga_d_GW, Zn, O and H, at 450 eV, in a periodic amorphous cell of about 72 metal atoms, made self-consistent at the one k-point (¼, ¼, ¼). Each run begins with a rough one in PBEsol, which in a charged cell gives a BRMIX warning, as it starts from neutral atoms. Every run is a single point at a structure that r²SCAN relaxed in our DFT code, in a cell that a learned potential had quenched. A defect's structure is a minimum from a search about one site. It needn't be the lowest there, nor its charge the stable one. The cell has one defect for about 100 O, and a uniform background cancels any charge. Its O are matched to the perfect film's by the least movement, which also names any vacant site, and a distance from the defect is from the nearest of that site and its H. r²SCAN and LAK are meta-GGAs, and HSE06 is a screened hybrid. A shift is a core electron's binding energy, as XPS sees it, less its element's mean in the perfect cell. An initial-state shift has no hole, and is that of the depth of r²SCAN's 1s level, for the metals too. A shift with the hole comes from the cost in total energy of taking an electron from one atom's O 1s, In 3d, Ga 2p or Zn 2p shell and out of the cell, while the valence electrons relax, without spin, and the atoms and the other core electrons are held. That cost less the 1s level's depth is set against its mean over eight O, or two atoms of that metal, drawn at random from the perfect cell, and the difference is added to the initial-state shift. A defect's cell is aligned with the perfect one on the levels of the half of the atoms that lie furthest from the defect. The atoms described are any hydroxyl's O, the nearest metal to any H on metal and, where electrons are trapped, the nearby metal or pair of metals whose spheres gain most s electrons in r²SCAN. Beside an H, those must also match the metals that hold the electrons in our DFT code. If that leaves no O or no metal, the most changed one is added, which is that within 4 Å whose 1s level the defect moves most, up or down. In, Ga and Zn count as bonded to O within 2.65, 2.35 and 2.5 Å, and to H within 2.45, 2.2 and 2.25, and H to O within 1.3.", "film's_making": "The film is modelled by 8 cubic, periodic and stoichiometric cells of 174 atoms, with no surface and no hydrogen of their own. A learned potential cooled each from a melt, at 10 K/ps from 1,900 to 700 K, at no pressure. r²SCAN relaxed the cells to zero pressure, though a cube keeps a shear stress of about 1 GPa, and aged them: it put a vacancy (neutral, and +2) or a proton at each O, or a hydride beside each metal atom, relaxed, undid that and relaxed again, and kept any form that was over 0.04 eV lower with no O–O or metal–metal bond. A wider search can still find lower ones. A sputtered or ALD film isn't made so, and its structure may differ.", "known_errors": "An initial-state shift can have the wrong sign beside a defect: in our first 450 or so defects, r²SCAN's hole added 0.4 to 1.0 eV at a hydroxyl, and took 0.3 to 1.0 eV from a metal with trapped electrons, 0.2 ± 0.1 from a hydride's metal and 0.1 ± 0.2 from an O beside a vacancy. Beside a charged defect that was alone, with no free carriers, the shifts would be roughly 0.2 eV higher for each positive charge and lower for each negative one, which can be 100% of them, and that isn't added. The few drawn atoms leave the zero of the shifts with a hole unsure by about 0.04 eV, or 8% of a shift of 0.5 eV. In five defects' cells, a cutoff of 600 eV or four k-points moved r²SCAN's shifts by at most 0.01 eV, or 2% of their mean size. Between gases, such shifts were within about 5% of those of PySCF with all electrons, though each metal had only two or three gases. No larger cell was tried, and no second code has repeated a film.", "lab_check": "Against hydroxyls' measured O 1s shifts in eight crystalline hydroxides and oxyhydroxides, r²SCAN's were 14% (0.16 eV) off on average, mostly too small, which passes our bar of 25%. LAK's and HSE06's were 12% off. In amorphous InGaZnO₄, ZnGa₂O₄ and ZnAl₂O₄, seven separations of O 1s from a metal's line, less the same in that metal's own oxide, were 92% (0.23 eV) off in r²SCAN, which misses that bar, though the sources themselves scatter by 0.1 to 0.3 eV. The shifts of metal–metal bonds in GaSe and InSe had the right sign and were 33% too small, but are too few for a test. No shift at a vacancy or a hydride was checked.", "series": "XPS shifts: added H atoms in amorphous Ga–Zn oxide (Ga:Zn = 5:1)", "cell": {"name": "cell 6, site 142, from a search of the whole cell", "atoms_with_no_defect": "Ga60 Zn12 O102", "side_Å": 12.78, "film's_density_g/cm³": 5.2}, "charge": "−1", "hydrogen_is": "a hydroxyl", "atoms_within_4_Å_of_the_defect_or_described_below,_by_their_numbers_in_this_cell,_xyz_in_Å": "H 174: 0.00 0.00 0.00; O 155: -0.10 -0.62 -0.79; O 82: 0.35 0.38 1.46; Ga 23: 1.83 -1.36 -0.45; O 142: -2.23 0.77 0.24; Ga 4: -1.45 0.19 1.89; Ga 15: -2.07 -0.33 -1.21; Zn 63: 0.52 0.10 -2.65; O 170: 1.79 1.40 -1.74; O 123: -1.50 -1.68 1.78; Ga 9: 1.45 1.53 2.29; Zn 68: 0.18 -2.55 1.94; O 149: 1.84 -2.49 0.97; O 75: 1.81 -1.49 -2.25; Ga 29: 1.54 2.81 -0.54; O 114: -1.45 0.97 -2.76; O 102: 2.58 2.18 0.89; O 101: -2.93 -1.90 -0.54; O 110: 3.52 -0.57 -0.16; O 97: 0.10 3.74 0.21; Ga 13: -3.23 2.31 0.26; Ga 8: -2.93 1.38 3.34", "about_this_form": ["Unlike most, this form came from a search of the whole cell, and its H lies within 3.5 Å of the site.", "Its H is bonded as at charge +1, and metals nearby trap the two further electrons. Except in Ga-rich films with no In, such forms nearly always lie over their site's form at +1 in HSE06, even with the Fermi level at the conduction edge.", "The film doesn't go back once this defect is undone, so its changes include a lasting rearrangement."], "atoms": [{"line": "O 1s of atom 155", "is": "a hydroxyl's O", "neighbours_(and_how_many_O_each_metal_has)": "Ga at 2.03 Å (5 O), Zn at 2.09 Å (5 O), Ga at 2.10 Å (4 O); H at 1.009 Å", "from_the_defect_Å": 1.01, "in_the_perfect_film": "Ga at 1.82 Å (4 O), Ga at 1.96 Å (4 O), Zn at 2.07 Å (6 O)", "moved_from_there_Å": 0.03, "initial-state_shift_in_r²SCAN_eV": 0.49, "of_which_the_change_from_the_perfect_film_eV": 0.88, "shift_with_the_hole_eV": {"r²SCAN": 0.78, "LAK": 0.86, "HSE06": 0.79}}, {"line": "Ga 2p of atom 4", "is": "a metal with a share of the trapped electrons", "neighbours": "O at 1.86, 1.87 and 1.91 Å; nearest metal Ga at 2.40 Å", "from_the_defect_Å": 2.39, "in_the_perfect_film": "O at 1.80, 1.81, 1.85 and 1.88 Å; nearest metal Ga at 2.96 Å", "moved_from_there_Å": 0.64, "s_electrons_gained_in_r²SCAN": 0.11, "initial-state_shift_in_r²SCAN_eV": -0.46, "of_which_the_change_from_the_perfect_film_eV": -0.18, "shift_with_the_hole_eV": {"r²SCAN": -0.87, "LAK": -0.95, "HSE06": -0.92}}, {"line": "Ga 2p of atom 8", "is": "a metal with a share of the trapped electrons", "neighbours": "O at 1.91, 1.92, 2.10 and 2.17 Å; nearest metal Ga at 2.40 Å", "from_the_defect_Å": 4.66, "in_the_perfect_film": "O at 1.83, 1.84, 1.85 and 1.86 Å; nearest metal Ga at 2.92 Å", "moved_from_there_Å": 0.72, "s_electrons_gained_in_r²SCAN": 0.08, "initial-state_shift_in_r²SCAN_eV": -0.04, "of_which_the_change_from_the_perfect_film_eV": -0.66, "shift_with_the_hole_eV": {"r²SCAN": -0.44, "LAK": -0.46, "HSE06": -0.48}}], "other_atoms_within_4_Å": {"columns": "the atom (and its neighbours), its distance from the defect in Å, its initial-state shift in r²SCAN, and the change in that from the perfect film, in eV", "rows": ["O 82 (Ga2, was Ga2Zn) 1.55 -0.55 -0.25", "Ga 23 (4 O) 2.33 0.26 0.30", "O 142 (Ga3) 2.37 -0.21 -0.52", "Ga 15 (5 O, was 4 O) 2.42 0.09 -0.12", "Zn 63 (5 O, was 6 O) 2.71 -0.12 0.34", "O 170 (Ga2Zn) 2.86 0.05 0.08", "O 123 (Ga2Zn) 2.87 -0.80 -0.26", "Ga 9 (4 O) 3.11 -0.20 -0.34", "Zn 68 (4 O) 3.21 -0.31 0.18", "O 149 (GaZn2) 3.24 -0.10 0.13", "O 75 (Ga2Zn) 3.25 -0.45 0.17", "Ga 29 (4 O) 3.25 0.42 -0.06", "O 114 (Ga3Zn, was Ga2Zn2) 3.26 0.08 0.54", "O 102 (Ga3) 3.49 0.71 -0.37", "O 101 (Ga3) 3.54 -0.43 -0.21", "O 110 (Ga2Zn) 3.57 0.01 0.07", "O 97 (Ga3) 3.74 0.41 -0.06", "Ga 13 (4 O) 3.98 -0.06 -0.42"]}, "initial-state_shifts_in_r²SCAN_of_the_cell's_101_O_other_than_a_hydroxyl's": {"mean_change_from_the_perfect_film_of_the_11_within_4_Å_eV": -0.06, "greatest_eV": {"here": 0.71, "at_the_same_sites_in_the_perfect_film": 1.24}, "number_over_+0.8_eV": {"here": 0, "at_the_same_sites_in_the_perfect_film": 4}}, "rough_addition_to_the_shifts_beside_the_defect_if_it_were_alone,_with_no_background_or_free_carriers,_as_a_point_charge_in_the_film's_calculated_static_permittivity_eV": -0.25, "mean_seconds_for_one_hole_on_16_vCPUs,_with_the_last_two_starting_from_r²SCAN's_orbitals": {"the start in PBEsol": 312, "r²SCAN": 454, "LAK": 453, "HSE06": 3382}, "run_times": ["r²SCAN ground state, with core levels and field gradients, in VASP, 2 runs (174 to 175 atoms): 408 to 696 s each on 16 vCPUs (AMD EPYC).", "single points with a core hole in r²SCAN, then LAK, then HSE06, in VASP, 3 runs (175 atoms): 3,866 to 5,526 s each on 16 vCPUs (AMD EPYC, Intel Xeon).", "LAK ground state, with core levels and field gradients, in VASP (175 atoms): 863 s on 16 vCPUs (AMD EPYC).", "HSE06 ground state, with core levels and field gradients, in VASP (175 atoms): 4,578 s on 16 vCPUs (AMD EPYC)."]}